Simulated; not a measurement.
{"formula": "Mg3Pd5Ag", "space_group": "P6_3/mcm", "property": "relaxed structure and formation energy", "method": {"name": "r²SCAN", "program": "dft", "known_error": "On alloys and other crystals with few anions or none in our tests, it missed measured formation enthalpies by 0.05 eV per atom and volumes by 1.5% on average. Its competing phases and elements may have used any of our builds. Put on one zero, their energies agreed within 0.13 meV per atom in nine of ten, but about one magnetic run in fifty ended in another state."}, "notes": ["A learned potential took the relaxation's first steps, and DFT finished it. No distortion of lower symmetry was looked for, except any that an order of spins or orbitals brings, so the crystal may be unstable against one.", "The hull is built from a list of measured and predicted phases of these elements, in the same method. Most of those were relaxed by a learned potential and then loosely by DFT, which in a few left the potential's cell as it was.", "In our tests the cohesive energies of 22 transition metals missed by 0.4 eV per atom on average, and a compound carries its elements' errors in proportion.", "The states at the Fermi level are averaged over about 0.1 eV.", "A label such as Pd1 counts that element's sites, in the structure's order.", "The formation energy is relative to hcp Mg, fcc Pd (ferromagnetic in r²SCAN, unlike the real metal; the moments lower that metal by about 10 meV per Pd atom) and fcc Ag.", "Our list of phases has no other structure of this formula, so none was compared."], "values": {"formation_energy_eV_per_atom": -0.513, "energy_above_hull_meV_per_atom": 46, "cohesive_energy_eV_per_atom": 3.68, "band_gap_eV": 0.0, "states_at_fermi_level_per_eV_per_atom": 0.33, "unenhanced_sommerfeld_coefficient_mJ_per_K2_per_mol_of_atoms": 0.78, "density_g_per_cm3": 8.37, "volume_Å3_per_atom": 15.72, "magnetic_order": "none", "dimensions_of_bonding": 3, "is_polar": false, "nearest_neighbours_Å": {"Mg–Pd": 2.54, "Ag–Ag": 2.72, "Pd–Pd": 2.72}, "neighbours": {"Mg": "9 Pd at 2.54 to 2.85 Å and 2 Ag at 3.06 Å", "Pd1": "8 Pd (2 at 2.72 and 6 at 2.97 Å) and 6 Mg at 2.85 Å", "Pd2": "5 Mg (1 at 2.54, 2 at 2.62 and 2 at 2.74 Å), 2 Ag at 2.82 Å and 4 Pd at 2.97 Å", "Ag": "2 Ag at 2.72 Å, 6 Pd at 2.82 Å and 6 Mg at 3.06 Å"}, "shortest_distances_of_other_pairs_Å": {"Mg–Mg": 3.54}, "lowest_mixture_of_other_formulas": [{"formula": "Mg2Pd3", "space_group": "C2/m", "share_of_atoms": 0.556, "formation_energy_eV_per_atom": -0.652, "structure_is_by_analogy": true}, {"formula": "Mg3Pd5", "space_group": "Pbam", "share_of_atoms": 0.296, "formation_energy_eV_per_atom": -0.628, "structure_is_from": "the Materials Project"}, {"formula": "PdAg3", "space_group": "P4/mmm", "share_of_atoms": 0.148, "formation_energy_eV_per_atom": -0.075, "structure_is_by_analogy": true}], "energy_above_that_mixture_meV_per_atom": 46}, "structure": {"cell": {"a": 7.748, "c": 5.443}, "sites": [["Mg", "6g", 0.3541, 0, 0.25], ["Pd", "4d", "1/3", "2/3", 0], ["Pd", "6g", 0.6814, 0, 0.25], ["Ag", "2b", 0, 0, 0]], "relaxed_in": "r²SCAN", "before_relaxation": {"source": "a calculated one from the Alexandria database", "space_group": "P6_3/mcm", "cell": {"a": 7.826, "c": 5.493}, "sites": [["Mg", "6g", 0.353, 0, 0.25], ["Pd", "4d", "1/3", "2/3", 0], ["Pd", "6g", 0.6803, 0, 0.25], ["Ag", "2b", 0, 0, 0]]}}, "notes_on_the_results": {"notes": ["No lower state came from starting with parallel spins."]}, "run_times": {"relaxation_and_ground_state": ["The learned potential PET-MAD, first guess at the structure, which DFT may not use (18 atoms): 10 s on 4 vCPUs (AMD EPYC).", "r²SCAN single point, 4 runs (18 atoms): from 17 s (175 k-points, light settings) to 37 s (45 k-points, spin-polarised) on 4 vCPUs, summing to 1.9 min.", "r²SCAN single point (18 atoms, 441 k-points): 14 s on 16 vCPUs (Intel Xeon).", "r²SCAN relaxation (18 atoms, 175 k-points, 5 steps): 19 s on 16 vCPUs (Intel Xeon).", "r²SCAN single point with band energies (18 atoms, 175 k-points, bands at 96 k-points): 26 s on 16 vCPUs (Intel Xeon).", "Together these used 24 vCPU-minutes."]}}